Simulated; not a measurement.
{"material": "amorphous SiO₂/largely crystalline HfO₂ with an oxide layer of 75% La and 25% P", "family": "dipole layers between amorphous silica and largely crystalline hafnia", "design": {"dopant": "La", "codopant": "P", "share": 25}, "added_cations_1e14_per_cm2": {"La": 5.44, "P": 1.81}, "method": "Learned potentials made this structure. NEP89 quenched the two films, and PET-MAD relaxed them, and then, with every mass set to 25 u, melted the middle of the stack at 5000 K, held it at 3200 K for 4.5 ps, cooled it to 1400 K in 9 ps and then to 100 K, and relaxed it. r²SCAN at 500 eV (PAW, Γ point, dipole correction) then relaxed it for up to 12 steps, towards 0.12 eV/Å. Atoms tagged 0 stayed where the potentials put them, and those tagged 2 moved as one body. The undoped stacks' and crystalline oxides' values were calculated beforehand in the DFT code, with the same PAW files. A threshold shift is the vacuum step of a blank, which is the same stack with a layer of HfO₂, less this stack's. In trials with P alone, no chain of bonds joined the silica to the hafnia in 3 of 16 cells. The shift of such a cell is that of two separate faces with the oxide between them, and not of a bonded gate stack.", "check_against_measurements": "This method missed its check: for six elements, differences between mean shifts were 0.32 V off, where 0.25 was allowed and predicting no change gives 0.44. That supports a large change's direction, and not its size. The other quantities are unchecked. No measured shift was compared for P.", "limits": "There is no silicon channel, gate metal or fixed charge, and the layer was put at the interface by hand. The potentials have no explicit long-range electrostatics. PET-MAD's energies favour large dipoles more than r²SCAN's do, so it probably exaggerates differences between layers. The slab's free faces can set its gap. The melt's height is fixed by an assumed volume for each oxide, which the added thickness mostly repeats.", "note": "This is one small glass. Its step scatters from glass to glass by 0.6 to 1.2 V, depending on the layer, so only the mean of many is a prediction. A state's shares are as the DFT code divides it among the atoms, and another division would give other shares.", "zero_of_the_shifts": "The blank only adds HfO₂ to HfO₂, which should shift nothing, yet its vacuum step lies 0.26 ± 0.05 V from that of the stack with no layer, for an unknown cause. So the zero of these shifts is unsure by about that much, and those from the blank were mostly more negative than the measured ones.", "threshold_shift_of_all_cells_V": {"mean": -0.515, "standard_error": 0.074, "cells": 128, "mean_from_the_stack_with_no_layer": -0.25}, "r2SCAN": {"vacuum_step_hafnia_less_silica_eV": 0.526, "slab_gap_eV": 3.054, "highest_filled_state_shares": {"O": 0.95, "Si": 0.0, "Hf": 0.05, "La": 0.0, "P": 0.0}, "lowest_empty_state_shares": {"O": 0.04, "Si": 0.0, "Hf": 0.0, "La": 0.96, "P": 0.0}, "threshold_shift_V": -2.384, "largest_force_left_eV_per_angstrom": 0.074, "dopants": {"La": {"effective_coordination_number": 5.14, "oxygen_bond_angstrom": 2.412, "share_of_its_oxygens_on_Si": 0.23, "share_of_its_oxygens_on_Hf": 0.67}, "P": {"effective_coordination_number": 3.98, "oxygen_bond_angstrom": 1.54, "share_of_its_oxygens_on_Si": 0.0, "share_of_its_oxygens_on_Hf": 0.62}}, "Si_O_Si_bridges": 46, "oxygens_on_one_Si": 4, "O_O_bonds": 0}, "structure_from_the_learned_potentials": {"cell_angstrom": [10.5, 10.5, 30.0], "elements": "O O Si O Si O O O O O Si Si O O O O O O O Si O O Si O O O O O Si O O O O Si O Si O Si O O Si O O O Si O O O Si O Si Si Si Si Si O O O O O O O O O Si Si Si Si O Si O Si Hf O O O Hf Hf O O O O O O Hf Hf O O O O O O O O O O O O O O O Hf Hf O O Hf Hf O O Hf Hf O O O Hf O O Hf Hf Hf O Hf O O O O O Hf O O Hf Hf O Hf O O O O Hf Hf O O Hf Hf O La La O O O P La O O O O O La P La O La O O O O", "tags": "0001001101111000001110110011010100000101011001001011111111001111100000001122122121212221211112212222221121111222212211221121211222112111121211121111111111111111111111", "positions_angstrom": [[3.497, 2.172, 6.347], [4.709, 10.22, 8.674], [0.591, 2.062, 8.709], [7.552, 2.633, 9.496], [2.102, 1.363, 6.357], [1.678, 7.81, 5.249], [0.664, 1.83, 10.328], [3.067, 3.806, 11.604], [9.574, 1.588, 8.365], [8.552, 0.431, 10.603], [6.85, 4.038, 9.851], [8.497, 6.277, 11.265], [5.507, 3.827, 10.707], [1.025, 2.388, 5.692], [9.637, 4.157, 6.44], [4.038, 8.484, 5.901], [7.383, 0.137, 8.316], [5.687, 0.768, 6.507], [4.748, 8.446, 10.696], [4.426, 4.726, 11.542], [10.048, 6.301, 10.623], [10.448, 8.305, 8.982], [4.615, 1.028, 9.644], [7.8, 4.887, 10.894], [1.365, 6.654, 7.63], [8.922, 6.267, 8.061], [8.03, 7.467, 10.193], [2.308, 7.787, 9.936], [2.509, 8.99, 6.007], [8.374, 9.385, 12.814], [2.26, 10.498, 5.482], [3.302, 1.331, 10.541], [4.19, 7.248, 8.278], [8.236, 1.189, 9.184], [9.948, 6.637, 5.714], [6.011, 10.142, 7.648], [7.526, 5.428, 6.02], [3.914, 7.358, 9.852], [5.747, 3.474, 6.422], [5.101, 10.002, 12.868], [4.978, 2.168, 6.962], [8.57, 6.787, 12.791], [9.839, 1.16, 12.665], [4.911, 2.234, 8.605], [9.001, 5.64, 6.569], [6.184, 7.699, 12.741], [5.216, 6.1, 6.382], [1.629, 1.094, 7.906], [0.704, 0.946, 11.713], [0.963, 3.523, 8.069], [4.837, 8.505, 12.328], [9.38, 7.151, 9.309], [5.651, 0.926, 12.365], [3.177, 2.239, 11.918], [7.64, 8.036, 13.407], [4.003, 5.934, 10.543], [1.27, 9.555, 18.378], [1.817, 1.729, 12.647], [6.573, 4.87, 8.475], [2.074, 9.091, 7.56], [7.173, 1.212, 12.825], [5.786, 0.865, 10.743], [0.968, 9.871, 11.671], [4.526, 2.0, 12.8], [8.446, 0.403, 12.223], [6.244, 4.941, 6.868], [4.938, 7.596, 6.91], [1.471, 7.997, 8.555], [6.199, 8.6, 7.182], [1.042, 6.544, 6.031], [1.518, 5.007, 5.747], [0.704, 3.779, 6.467], [9.772, 9.361, 20.581], [1.019, 2.721, 20.591], [6.375, 6.534, 22.935], [9.875, 4.011, 22.746], [6.438, 3.969, 20.654], [8.125, 5.419, 23.228], [8.121, 9.298, 24.681], [6.566, 5.366, 19.114], [6.375, 4.01, 22.744], [8.457, 2.75, 15.243], [2.875, 6.534, 22.937], [2.506, 2.305, 16.202], [4.624, 5.42, 23.227], [1.123, 0.172, 23.213], [8.128, 6.859, 24.748], [8.002, 2.742, 20.497], [9.874, 1.291, 22.927], [2.957, 5.243, 15.894], [9.815, 4.933, 19.097], [2.998, 2.138, 18.828], [5.459, 2.662, 17.983], [4.622, 9.299, 24.685], [4.625, 6.858, 24.751], [1.328, 5.212, 21.01], [6.372, 9.262, 22.732], [4.623, 4.045, 24.697], [9.875, 6.537, 22.926], [4.622, 1.603, 24.742], [9.875, 9.265, 22.73], [6.375, 8.009, 24.318], [6.817, 2.386, 16.289], [4.737, 0.006, 21.015], [2.875, 9.26, 22.731], [8.364, 6.448, 19.308], [9.746, 3.635, 20.686], [5.349, 3.879, 15.85], [7.437, 7.922, 14.966], [1.124, 5.419, 23.226], [9.875, 8.007, 24.313], [1.125, 4.045, 24.698], [1.124, 1.603, 24.744], [3.83, 10.327, 18.11], [2.875, 8.008, 24.318], [2.874, 1.286, 22.926], [6.157, 0.65, 15.894], [3.714, 3.477, 17.145], [9.875, 2.753, 24.326], [6.374, 2.752, 24.324], [4.595, 5.22, 20.986], [4.882, 1.175, 19.214], [8.123, 4.045, 24.7], [8.178, 5.226, 21.156], [2.873, 4.01, 22.742], [4.784, 2.684, 20.657], [2.771, 7.16, 19.241], [4.623, 0.17, 23.212], [1.12, 6.858, 24.748], [6.374, 1.286, 22.93], [2.061, 0.606, 17.398], [2.845, 3.544, 20.552], [8.124, 1.603, 24.746], [4.653, 6.345, 19.089], [8.043, 7.989, 20.536], [6.434, 10.368, 18.943], [5.193, 7.957, 20.019], [1.123, 9.298, 24.684], [1.154, 6.012, 19.197], [8.124, 0.173, 23.212], [10.423, 7.528, 19.646], [3.494, 7.904, 12.96], [6.506, 9.335, 20.656], [2.874, 2.752, 24.322], [1.217, 10.312, 15.776], [1.314, 7.828, 12.514], [0.08, 2.184, 15.089], [0.938, 6.154, 17.072], [4.909, 5.182, 12.962], [5.11, 6.964, 17.202], [9.203, 0.894, 17.744], [2.83, 9.183, 20.221], [0.069, 1.621, 17.548], [8.326, 7.617, 17.714], [8.106, 1.935, 17.88], [9.327, 10.426, 18.918], [0.673, 4.495, 15.142], [5.205, 5.992, 15.05], [1.465, 5.664, 15.683], [6.517, 9.127, 16.923], [3.052, 4.688, 18.746], [10.463, 8.561, 16.825], [0.97, 10.249, 21.115], [8.163, 10.455, 21.194], [1.308, 6.914, 14.766], [8.929, 10.481, 16.516]]}, "structure_after_r2SCAN": {"cell_angstrom": [10.5, 10.5, 30.0], "elements": "O O Si O Si O O O O O Si Si O O O O O O O Si O O Si O O O O O Si O O O O Si O Si O Si O O Si O O O Si O O O Si O Si Si Si Si Si O O O O O O O O O Si Si Si Si O Si O Si Hf O O O Hf Hf O O O O O O Hf Hf O O O O O O O O O O O O O O O Hf Hf O O Hf Hf O O Hf Hf O O O Hf O O Hf Hf Hf O Hf O O O O O Hf O O Hf Hf O Hf O O O O Hf Hf O O Hf Hf O La La O O O P La O O O O O La P La O La O O O O", "tags": "0001001101111000001110110011010100000101011001001011111111001111100000001122122121212221211112212222221121111222212211221121211222112111121211121111111111111111111111", "positions_angstrom": [[3.497, 2.172, 6.347], [4.709, 10.22, 8.674], [0.591, 2.062, 8.709], [7.561, 2.632, 9.473], [2.102, 1.363, 6.357], [1.678, 7.81, 5.249], [0.694, 1.869, 10.318], [3.123, 3.801, 11.664], [9.574, 1.588, 8.365], [8.586, 0.415, 10.573], [6.86, 4.028, 9.847], [8.533, 6.244, 11.266], [5.507, 3.786, 10.662], [1.025, 2.388, 5.692], [9.637, 4.157, 6.44], [4.038, 8.484, 5.901], [7.383, 0.137, 8.316], [5.687, 0.768, 6.507], [4.726, 8.45, 10.635], [4.475, 4.718, 11.519], [10.071, 6.239, 10.581], [10.448, 8.305, 8.982], [4.638, 1.027, 9.656], [7.813, 4.868, 10.884], [1.365, 6.654, 7.63], [8.922, 6.267, 8.061], [8.065, 7.448, 10.204], [2.304, 7.752, 9.922], [2.509, 8.99, 6.007], [8.513, 9.358, 12.763], [2.26, 10.498, 5.482], [3.335, 1.339, 10.557], [4.19, 7.248, 8.278], [8.236, 1.189, 9.184], [9.948, 6.637, 5.714], [6.011, 10.142, 7.648], [7.526, 5.428, 6.02], [3.905, 7.325, 9.846], [5.747, 3.474, 6.422], [5.162, 9.957, 12.837], [4.978, 2.168, 6.962], [8.651, 6.758, 12.786], [9.9, 1.157, 12.618], [4.911, 2.234, 8.605], [9.001, 5.64, 6.569], [6.334, 7.712, 12.487], [5.216, 6.1, 6.382], [1.629, 1.094, 7.906], [0.764, 0.96, 11.687], [0.963, 3.523, 8.069], [4.926, 8.474, 12.254], [9.403, 7.133, 9.316], [5.711, 0.891, 12.37], [3.239, 2.231, 11.952], [7.703, 8.037, 13.316], [4.0, 5.891, 10.493], [1.446, 9.84, 18.329], [1.858, 1.734, 12.644], [6.573, 4.87, 8.475], [2.074, 9.091, 7.56], [7.241, 1.17, 12.79], [5.816, 0.852, 10.737], [1.053, 9.901, 11.582], [4.588, 1.962, 12.814], [8.521, 0.385, 12.195], [6.244, 4.941, 6.868], [4.938, 7.596, 6.91], [1.471, 7.997, 8.555], [6.199, 8.6, 7.182], [1.042, 6.544, 6.031], [1.518, 5.007, 5.747], [0.704, 3.779, 6.467], [9.986, 9.616, 20.406], [1.219, 2.971, 20.438], [6.589, 6.788, 22.772], [10.089, 4.265, 22.582], [6.647, 4.212, 20.497], [8.339, 5.673, 23.064], [8.335, 9.552, 24.518], [6.756, 5.6, 18.957], [6.589, 4.264, 22.581], [8.543, 2.928, 15.019], [3.088, 6.788, 22.774], [2.627, 2.508, 16.054], [4.838, 5.674, 23.064], [1.337, 0.426, 23.05], [8.342, 7.113, 24.584], [8.212, 3.002, 20.303], [10.088, 1.545, 22.764], [3.032, 5.413, 15.736], [10.008, 5.173, 18.944], [3.179, 2.338, 18.67], [5.623, 2.864, 17.794], [4.836, 9.553, 24.522], [4.839, 7.112, 24.588], [1.517, 5.462, 20.863], [6.586, 9.516, 22.569], [4.837, 4.299, 24.534], [10.089, 6.791, 22.762], [4.836, 1.857, 24.579], [10.089, 9.519, 22.567], [6.589, 8.263, 24.155], [6.923, 2.548, 16.084], [4.951, 0.257, 20.85], [3.088, 9.514, 22.568], [8.552, 6.686, 19.162], [9.949, 3.891, 20.532], [5.442, 4.037, 15.669], [7.32, 7.981, 14.838], [1.337, 5.673, 23.063], [10.089, 8.261, 24.15], [1.339, 4.3, 24.535], [1.338, 1.857, 24.581], [4.049, 10.53, 17.908], [3.088, 8.262, 24.155], [3.088, 1.54, 22.763], [6.26, 0.814, 15.677], [3.838, 3.667, 17.004], [10.088, 3.007, 24.162], [6.588, 3.006, 24.161], [4.796, 5.481, 20.827], [5.068, 1.409, 19.049], [8.337, 4.299, 24.537], [8.382, 5.476, 20.989], [3.087, 4.264, 22.579], [4.989, 2.945, 20.469], [2.961, 7.394, 19.122], [4.837, 0.424, 23.049], [1.334, 7.112, 24.585], [6.588, 1.54, 22.766], [2.254, 0.8, 17.256], [3.037, 3.782, 20.425], [8.338, 1.857, 24.583], [4.832, 6.569, 18.959], [8.263, 8.244, 20.385], [6.633, 10.631, 18.785], [5.462, 8.226, 19.74], [1.337, 9.552, 24.521], [1.352, 6.231, 19.049], [8.338, 0.427, 23.049], [10.598, 7.769, 19.406], [3.636, 7.83, 12.945], [6.734, 9.596, 20.5], [3.088, 3.006, 24.159], [1.397, 10.465, 15.682], [1.415, 7.868, 12.487], [0.172, 2.33, 14.978], [1.058, 6.358, 16.944], [5.063, 5.233, 12.859], [5.207, 7.145, 17.042], [9.334, 1.082, 17.534], [3.046, 9.426, 20.098], [0.201, 1.825, 17.411], [8.426, 7.839, 17.558], [8.227, 2.106, 17.67], [9.446, 10.535, 18.646], [0.731, 4.668, 15.04], [5.308, 6.163, 14.935], [1.542, 5.82, 15.57], [6.506, 9.308, 16.846], [3.208, 4.906, 18.6], [10.575, 8.791, 16.828], [1.169, 10.507, 20.961], [8.395, 10.717, 21.009], [1.359, 7.062, 14.636], [9.12, 10.727, 16.256]]}, "run_times": ["melt and quench of 2 cells with the learned potential PET-MAD, 64 runs (166 atoms): 2,518 to 6,995 s each on 4 vCPUs (AMD EPYC, Intel Xeon).", "r²SCAN relaxation, 128 runs (166 atoms): 120 to 967 s each on 16 vCPUs (AMD EPYC, Intel Xeon).", "HSE06 single point, 4 runs (166 atoms): 465 to 1,938 s each on 16 vCPUs (AMD EPYC, Intel Xeon)."]}